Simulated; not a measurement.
{"formula": "SrNb2O4", "space_group": "Pbcm", "property": "quasiparticle band gap", "method": {"name": "G₀W₀ from r²SCAN, without phonons or spin–orbit coupling, but for the values that name the coupling", "program": "dft", "known_error": "In our tests on 47 oxides of early transition metals, G₀W₀ from r²SCAN was nearly always too wide: by 0.3 eV on average against ten band gaps, and by 1.2 against 37 edges of absorption. With Ti, V or Cr that is probably partly because our basis is incomplete."}, "notes": ["For the gap with spin–orbit coupling, each band edge is moved as the coupling moves it in r²SCAN.", "The DFT code gives the quasiparticle levels, and our own scripts extrapolate them in plane waves and k-points and interpolate them onto a denser mesh of k-points.", "Coordinates of k are in the reciprocal axes of the conventional cell."], "values": {"band_gap_eV": 1.86, "gap_type": "indirect", "valence_top_at": "Γ", "conduction_bottom_at": "near k = (0, 0, 0.29)", "least_direct_gap_eV": 2.18, "least_direct_gap_at": "near k = (0, 0, 0.17)", "numerical_error_eV": 0.07, "quasiparticle_weight_at_valence_top": 0.75, "quasiparticle_weight_at_conduction_bottom": 0.79, "gap_between_the_same_states_in_r²SCAN_eV": 1.34, "gap_between_the_same_states_with_bare_exchange_eV": 6.7, "band_gap_with_spin_orbit_eV": 1.85, "least_direct_gap_with_spin_orbit_eV": 2.18}, "structure": {"cell": {"a": 5.092, "b": 12.537, "c": 5.879}, "sites": [["Sr", "4d", 0.1987, 0.0036, 0.25], ["Nb", "4c", 0.3454, 0.25, 0], ["Nb", "4d", 0.1572, 0.7472, 0.25], ["O", "4d", 0.4876, 0.6461, 0.25], ["O", "4d", 0.4886, 0.8507, 0.25], ["O", "8e", 0.0093, 0.1445, 0.5044]], "relaxed_in": "r²SCAN", "starting_structure": "a calculated one from the Materials Project"}, "ground_state": {"method": "r²SCAN", "program": "dft", "energy_above_hull_meV_per_atom": 0, "band_gap_eV": 1.34, "magnetic_order": "none"}, "notes_on_the_results": {"notes": ["On 18 k-points, with the screening and the empty bands cut off at 100 eV, G₀W₀'s gap is an unconverged 1.60 eV. Extrapolating the mesh, from 8 and 18 points, changes that by −0.01 eV. Extrapolating the basis, by runs with harder PAW files and cutoffs of up to 260 eV on a coarser mesh, and by a remainder that is fitted to higher cutoffs in small cells, changes it by +0.27 eV. An edge lies between the mesh's points, where the correction is interpolated. The numerical error is about ±0.07 eV, mostly from the basis.", "Spin–orbit coupling changes r²SCAN's gap by under 0.02 eV."]}, "run_times": {"this_property": ["G₀W₀@r²SCAN quasiparticle energies with their ground state, 4 runs (28 atoms): from 34 s (2 k-points, 972 bands, 100 eV screening cutoff) to 2.0 min (2 k-points, 1,926 bands, 165 eV screening cutoff) on 4 vCPUs (AMD EPYC), summing to 4.3 min.", "G₀W₀@r²SCAN quasiparticle energies with their ground state, 2 runs (28 atoms): 39 s (18 k-points, 972 bands, 100 eV screening cutoff) and 64 s (2 k-points, 3,692 bands, 260 eV screening cutoff) on 16 vCPUs.", "r²SCAN single point with band energies, 2 runs (28 atoms, 24 k-points): 16 s (bands at 3 k-points) and 19 s (bands at 7 k-points) on 4 vCPUs.", "r²SCAN+SOC single point with band energies (28 atoms, 24 k-points, with a search for the band edges over many further k-points): 28 s on 16 vCPUs (AMD EPYC).", "Together these used 54 vCPU-minutes."]}}